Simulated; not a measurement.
{"formula": "NpNCl", "space_group": "R-3m", "property": "electric field gradients and quadrupole couplings", "method": {"name": "r²SCAN+rVV10", "program": "dft", "known_error": "In our tests on 74 crystals, none a known magnet or with a U, 83 quadrupole couplings lay typically 10% from the measured ones, but small ones can be far off, and in four salts with nearly degenerate d orbitals Fe's Mössbauer splittings were mostly 1.6 to 3 times too large."}, "notes": ["The gradients are for atoms at rest. Vzz is the tensor's principal value of largest size. A coupling is the size of eQVzz/h, for the isotope's tabulated quadrupole moment Q (Stone, IAEA, INDC(NDS)-0833, 2021).", "Spin–orbit coupling is left out, which can move the gradients at and beside Np. In our tests it moved some heavy elements' by next to nothing, and Bi's in Bi₂Se₃ by over half.", "The gradients are those of the magnetic state, whose order, uneven filling of the orbitals or slight distortion can give a site a gradient or an asymmetry that the structure's symmetry forbids. Where it makes a site's atoms differ, the largest is given. An NQR line leaves out the hyperfine field of that order, which would split it.", "The remaining notes are on the crystal's structure and ground state.", "A partly filled 5f shell has several states in r²SCAN, and a calculation can end in one that is up to 0.1 eV per atom above the lowest, with another gap and another ranking of the magnetic orders.", "The ground state's moments on neptunium are the spins alone, without the orbital moments that spin–orbit coupling brings. The real moments on neptunium, and their order, may be quite different, or they may vanish.", "r²SCAN puts the filled 5f levels of neptunium too high and the empty ones too low, so the real gap may be much wider than r²SCAN's, as it was by 1.5 to 2 eV in our tests of three dioxides.", "r²SCAN+rVV10 can choose the wrong magnetic order, or give one to a crystal that really has none."], "caution": "The crystal's structure or ground state is in some doubt; see the notes after the results.", "values": {"sites": {"Np": {"Vzz_1e21_V_per_m2": null}, "N": {"Vzz_1e21_V_per_m2": -0.52, "asymmetry": 0.0, "isotope": "14N", "quadrupole_coupling_size_MHz": 0.255, "highest_NQR_line_MHz": 0.191}, "Cl": {"Vzz_1e21_V_per_m2": 0.75, "asymmetry": 0.0, "Vzz_axis": "along c", "isotope": "35Cl", "quadrupole_coupling_size_MHz": 1.48, "highest_NQR_line_MHz": 0.742}}}, "structure": {"cell": {"a": 3.811, "c": 28.299}, "sites": [["Np", "6c", 0, 0, 0.2169], ["N", "6c", 0, 0, 0.1365], ["Cl", "6c", 0, 0, 0.385]], "relaxed_in": "r²SCAN+rVV10", "starting_structure": "a calculated one from the Open Quantum Materials Database"}, "ground_state": {"method": "r²SCAN+rVV10", "program": "dft", "energy_above_hull_meV_per_atom": null, "magnetic_order": "ferromagnetic", "kind_of_order_is_decided_in_this_method": false}, "notes_on_the_results": {"notes": ["In 10²¹ V/m², Vzz comes out as +14.1 (asymmetry 0.00) at Np. That isn't given as a value, since the f shell may be partly filled, and this calculation can't be relied on for which of its orbitals are filled.", "By Löwdin's projections, Cl's p orbital along the axis of Vzz holds 1.77 electrons, and the two across it 1.77 each on average. These counts move charge from anions to cations, so they compare only between sites with like neighbours, and to about 0.03 electron. In our tests an imbalance of under 0.2 electron followed the gradient poorly.", "The remaining notes are on the crystal's structure and ground state.", "The magnetic order is undecided, since the lowest states are too close to rank with confidence.", "The f electrons can settle in several states here, and a plain start needn't reach the lowest. So after a first relaxation and search of the magnetic orders, the DFT code searched for it, on coarse settings and with no symmetry imposed. The r²SCAN+rVV10 structure and order were then found again, starting from that search's orbitals, which may have less symmetry than the structure that is given. A lower state may still exist, as in a larger cell. The crystal isn't compared with competing phases, since their orbitals weren't searched in that way. Even so, it lies at least about 40 meV per atom above another structure of this formula, one built by analogy with a form of UNCl. The ground state wasn't run with spin–orbit coupling, since such a run can't be started from chosen orbitals here."]}, "run_times": {"this_property": ["r²SCAN+rVV10 single point with electric field gradients (6 atoms, 392 k-points, spin-polarised): 9.4 min on 4 vCPUs (Intel Xeon).", "r²SCAN+rVV10 single point (6 atoms, 392 k-points, spin-polarised): 4.5 min on 4 vCPUs (Intel Xeon).", "Together these used 56 vCPU-minutes."]}}